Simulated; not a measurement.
{"formula": "YbPd2Si", "space_group": "Pnma", "property": "magnetic moments under pressure", "method": {"name": "r²SCAN, from cells of slightly less and more volume with the shape and atoms relaxed, at 0 K", "program": "dft", "known_error": "In our tests of r²SCAN on three strongly magnetic metals, the net moment's fall with pressure was within 12% of the measured one in two of them, but three times too small in YFe₂, and in 29 crystals whose d ln m/d ln V was 1 or more, another meta-GGA found no magnetic order in half, and typically differed by a factor of two in the rest."}, "notes": ["The values leave out spin–orbit coupling.", "The remaining notes are on the crystal's structure and ground state.", "r²SCAN binds trivalent Yb too weakly, by about 0.6 eV for each Yb atom beyond its usual error, and divalent YbCl₂ by 0.4, in our tests against measurement. It also puts Yb's filled 4f levels too high, which narrows the gap of a compound of divalent Yb or closes it."], "caution": "Some of these results are doubtful; see the notes after them.", "values": {"log_moment_slope_with_log_volume": -0.72, "hydrostatic_bulk_modulus_GPa": 121}, "structure": {"cell": {"a": 7.347, "b": 6.922, "c": 5.464}, "sites": [["Yb", "4c", 0.0255, 0.25, 0.1334], ["Pd", "8d", 0.1728, 0.0529, 0.5996], ["Si", "4c", 0.3758, 0.25, 0.8655]], "relaxed_in": "r²SCAN", "starting_structure": "a measured one from the Crystallography Open Database"}, "ground_state": {"method": "r²SCAN", "program": "dft", "energy_above_hull_meV_per_atom": 0, "magnetic_order": "ferromagnetic", "kind_of_order_is_decided_in_this_method": false}, "notes_on_the_results": {"notes": ["With 2% less and more volume (steps of 0.02 in ln V), and the shape and atoms relaxed, in the same magnetic order, the pressure changes by +2.54 and −2.31 GPa, which is a bulk modulus of 121 GPa. Each 1% of volume changes a by 0.39%, b by 0.19% and c by 0.42%.", "The integral of the spin density's size, which is 0.10 μB per atom, changes by +1.36% when squeezed and by −1.50% when stretched, so d ln m/d ln V is −0.72. The net moment changes by +0.002 and −0.003 μB per formula unit.", "Its elastic constants didn't settle whether the structure is mechanically stable, and these results are for it with its symmetry kept.", "The remaining notes are on the crystal's structure and ground state.", "The magnetic order is undecided, since the lowest states are too close to rank with confidence. DFT often gives a metal weak moments that the real one lacks, so this one's may not be real.", "Spin–orbit coupling takes the ground state's density of states at the Fermi level from 1.39 to 1.71 per eV per atom. So large a change may come from a sharp peak, and is then unreliable.", "Spin–orbit coupling takes the ground state's largest spin moment from 0.37 to 0.24 μB."]}, "run_times": {"this_property": ["r²SCAN relaxation in a fixed cell, 4 runs (16 atoms, 336 k-points, spin-polarised): from 2.8 min (3 steps) to 8.9 min (4 steps) on 32 vCPUs (AMD EPYC), summing to 21 min.", "r²SCAN relaxation in a fixed cell, 2 runs (16 atoms, 336 k-points, spin-polarised): 7.8 min (3 steps) and 10 min (5 steps) on 16 vCPUs (AMD EPYC).", "Together these used 16 vCPU-hours."]}}